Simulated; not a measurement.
{"formula": "NaPbCuS2", "space_group": "P2/c", "property": "refractive index and optical absorption", "method": {"name": "r²SCAN by independent particles, moved to HSE06's gap, without excitons, local fields, phonons or spin–orbit coupling", "program": "dft", "known_error": "In our tests on 54 crystals with direct gaps over 1.2 eV, it missed the refractive index measured below the gap by 3% on average, while Abbe numbers were about a quarter too high, and absorption near the edge was often only half the measured."}, "notes": ["If p, d or f levels of Pb form a band edge, spin–orbit coupling mixes them, which can brighten a weak or forbidden transition, though not one that parity forbids, and can shrink the spread between polarisations.", "The onsets share the error of HSE06's gap. In our tests on 56 compounds of Tl, Pb or Bi, HSE06 without spin–orbit coupling missed the measured gap by 0.5 eV on average, and was usually too wide.", "The remaining notes are on the crystal's structure and ground state.", "r²SCAN puts Cu's and Ag's filled d levels too high, so such a compound's gap is typically 0.6 to 1.1 eV too narrow, and can close.", "With spin–orbit coupling a gap in r²SCAN is usually too narrow, so it needn't be nearer the real one than the gap without."], "caution": "Some of these results are doubtful; see the notes after them.", "structure": {"cell": {"a": 6.794, "b": 4.814, "c": 7.547, "beta": 102.49}, "sites": [["Na", "2e", 0, 0.483, 0.25], ["Pb", "2f", 0.5, 0.836, 0.25], ["Cu", "2a", 0, 0, 0], ["S", "4g", 0.2631, 0.2488, 0.0447]], "relaxed_in": "r²SCAN", "starting_structure": "a calculated one from the Alexandria database"}, "values": {"refractive_index_at_long_wavelengths": 2.48, "electronic_permittivity": 6.15, "refractive_index_at_589_nm": 2.68, "refractive_index_at_589_nm_by_polarisation": {"at 27° from c": 2.63, "along b": 2.64, "at 14° from a": 2.76}, "birefringence_at_long_wavelengths": 0.105, "birefringence_at_589_nm": 0.126, "abbe_number": null, "onset_of_direct_absorption_at_1_per_μm_eV": 2.83, "onset_above_band_gap_eV": 1.04, "onset_of_direct_absorption_at_10_per_μm_eV": 3.39, "direct_absorption_at_589_nm_per_μm": 0, "efficiency_of_an_ideal_solar_cell_0.5_μm_thick_by_direct_absorption_percent": 3.9}, "ground_state": {"method": "r²SCAN", "program": "dft", "energy_above_hull_meV_per_atom": 64, "magnetic_order": "none"}, "notes_on_the_results": {"notes": ["Every transition is moved up by 0.74 eV, which makes the least direct gap 2.71 eV, as in HSE06. The band gap in HSE06 is 1.80 eV, and without phonons nothing is absorbed between the two.", "The transition across r²SCAN's least direct gap, at Γ, is weak: its Kane energy 2|p|²/m is 0.91 eV, as a mean over polarisations. The first transition at that point whose mean Kane energy is 1 eV or more lies 0.38 eV higher.", "Some polarisation reaches 1 per μm at 2.73 eV, and at 3.31 eV all of them do, a spread of 0.58 eV. The first polarisation lies at 6° from c and the last at 33° from a, 76° apart.", "Up to 10 eV, the mean ε₂, smoothed by 0.1 eV, has a peak of 11 at 4.9 eV.", "The mean index rises by 0.1870 from 656 to 486 nm, for an Abbe number of 9.0, which doesn't count, since the crystal absorbs at or near those wavelengths.", "Sunlight (AM1.5G) offers 19.8 mA/cm² above the band gap of 1.80 eV, of which a film 500 nm thick on a mirror, with no reflection at its front, absorbs 2.9 by direct transitions. With only the radiative loss of a perfect absorber with that gap, a film's efficiency would be 3.9%. With so indirect a gap a real film also absorbs with a phonon's help, as silicon does, and could be far more efficient.", "Spin–orbit coupling, which is left out, narrows the least direct gap by 0.21 eV, and may move the onsets by as much."]}, "run_times": {"this_property": ["HSE06 single point with band energies (10 atoms, 64 k-points, bands at 4 k-points): 42 s on 16 vCPUs (Intel Xeon).", "r²SCAN single point with independent-particle optics (10 atoms, 72 k-points, 99 bands, k·p interpolation between the k-points): 1.7 min on 4 vCPUs (Intel Xeon).", "r²SCAN single point with independent-particle optics (10 atoms, 72 k-points, 1 k-point for the optics, 18 empty bands): 36 s on 4 vCPUs (Intel Xeon).", "Together these used 20 vCPU-minutes."]}}